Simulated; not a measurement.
{"formula": "SnSe", "space_group": "Cmcm", "property": "Seebeck coefficient against doping and temperature", "of": {"carriers": "electrons"}, "method": {"name": "Boltzmann equation at a constant relaxation time, on r²SCAN's bands with spin–orbit coupling and without rVV10", "program": "The DFT code and BoltzTraP2 26.3.1", "known_error": "In our tests on 18 doped crystals with gaps under 1 eV in r²SCAN, it missed 76 measured coefficients by 24 μV/K in the median, and nine in ten by under 100."}, "notes": ["BoltzTraP2 interpolated the bands from 549 k-points that symmetry leaves distinct, and misses further points near the edges by about 1 meV.", "Each mass is that of one parabolic band with as many electrons and the same conductivity or Seebeck coefficient. Those are of the electrons alone, and count the undoped crystal's own among them.", "The values without an axis are for grains of all orientations side by side.", "While one sign of carrier conducts, the coefficient depends on how the relaxation time changes with energy, and not on its length. The second set of values has scattering in proportion to the density of states, which in doped crystals missed measurements by more, nearly always falling short, and sometimes had the wrong sign.", "Doping only moves the Fermi level in the static crystal's bands, which is crude at 10²¹ per cm³. Phonon drag and polarons are left out, and whether the crystal can be so doped or so heated isn't calculated.", "The remaining notes are on the crystal's structure and ground state.", "A real form can lie above another if it is made at high pressure or temperature. DFT can also misrank two forms, as r²SCAN puts rutile above anatase, and hcp Co above bcc."], "caution": "Some of these results are doubtful; see the notes after them.", "structure": {"cell": {"a": 4.249, "b": 11.787, "c": 4.224}, "sites": [["Sn", "4c", 0, 0.1252, 0.25], ["Se", "4c", 0, 0.3547, 0.25]], "relaxed_in": "r²SCAN+rVV10", "starting_structure": "a measured one from the Crystallography Open Database"}, "values": {"net_doping_per_cm3": [1e+18, 1e+19, 1e+20, 1e+21], "seebeck_coefficient_microvolt_per_K": {"300 K": [-386, -196, -56, null], "600 K": [-105, -266, -113, null], "900 K": [10, -171, -169, null]}, "seebeck_coefficient_with_scattering_by_density_of_states_microvolt_per_K": {"300 K": [-343, -161, -36, null], "600 K": [-48, -219, -67, null], "900 K": [-30, -143, -94, null]}, "seebeck_coefficient_by_axis_microvolt_per_K": {"a": {"300 K": [-397, -212, -68, null], "600 K": [297, -239, -162, null], "900 K": [282, 80, -246, null]}, "b": {"300 K": [-385, -195, -54, null], "600 K": [-387, -273, -105, null], "900 K": [-317, -297, -154, null]}, "c": {"300 K": [-382, -197, -61, null], "600 K": [307, -217, -145, null], "900 K": [304, 130, -215, null]}}, "conductivity_over_relaxation_time_1e18_per_ohm_m_s": {"300 K": [0.14, 1.4, 14, null], "600 K": [0.35, 1.4, 14, null], "900 K": [1.7, 2.1, 13, null]}, "conductivity_over_relaxation_time_by_axis_1e18_per_ohm_m_s": {"a": {"300 K": [0.02, 0.2, 2.5, null], "600 K": [0.16, 0.25, 2.8, null], "900 K": [1.0, 0.79, 3.6, null]}, "b": {"300 K": [0.38, 3.8, 35, null], "600 K": [0.63, 3.7, 34, null], "900 K": [2.4, 4.4, 32, null]}, "c": {"300 K": [0.036, 0.36, 3.5, null], "600 K": [0.27, 0.4, 3.9, null], "900 K": [1.7, 1.2, 4.5, null]}}, "undoped_seebeck_coefficient_microvolt_per_K": {"300 K": 126, "600 K": 70, "900 K": 38}, "undoped_seebeck_coefficient_with_scattering_by_density_of_states_microvolt_per_K": {"300 K": 325, "600 K": 85, "900 K": -12}, "undoped_seebeck_coefficient_by_axis_microvolt_per_K": {"a": {"300 K": 553, "600 K": 380, "900 K": 295}, "b": {"300 K": -532, "600 K": -373, "900 K": -316}, "c": {"300 K": 542, "600 K": 384, "900 K": 315}}, "undoped_conductivity_over_relaxation_time_1e18_per_ohm_m_s": {"300 K": 0.0073, "600 K": 0.34, "900 K": 1.7}, "undoped_conductivity_over_relaxation_time_by_axis_1e18_per_ohm_m_s": {"a": {"300 K": 0.005, "600 K": 0.23, "900 K": 1.1}, "b": {"300 K": 0.0086, "600 K": 0.42, "900 K": 2.2}, "c": {"300 K": 0.0085, "600 K": 0.37, "900 K": 1.8}}, "undoped_carriers_of_each_sign_per_cm3": {"300 K": 1.9e+16, "600 K": 1e+18, "900 K": 5.9e+18}, "fermi_level_above_the_conduction_band_bottom_eV": {"300 K": [-0.05, 0.02, 0.18, null], "600 K": [-0.13, -0.03, 0.16, null], "900 K": [-0.14, -0.08, 0.13, null]}, "conductivity_mass_in_electron_masses": {"300 K": [0.19, 0.2, 0.2, null], "600 K": [0.2, 0.2, 0.21, null], "900 K": [0.2, 0.2, 0.21, null]}, "seebeck_mass_in_electron_masses": {"300 K": [0.43, 0.43, 0.41, null], "600 K": [0.43, 0.43, 0.45, null], "900 K": [0.47, 0.47, 0.53, null]}, "highest_power_factor_over_relaxation_time_1e10_W_per_m_K2_s": {"300 K": 13, "600 K": 47, "900 K": 93}, "doping_at_that_power_factor_per_cm3": {"300 K": 7e+20, "600 K": 7e+20, "900 K": 9e+20}, "seebeck_coefficient_at_that_power_factor_microvolt_per_K": {"300 K": -39, "600 K": -71, "900 K": -96}, "with_a_coefficient_of_at_least_100_microvolt_per_K": {"highest_power_factor_over_relaxation_time_1e10_W_per_m_K2_s": {"300 K": 6.0, "600 K": 19, "900 K": 90}, "doping_at_that_power_factor_per_cm3": {"300 K": 2e+19, "600 K": 1e+20, "900 K": 7e+20}, "seebeck_coefficient_at_that_power_factor_microvolt_per_K": {"300 K": -142, "600 K": -100, "900 K": -101}}, "gap_of_these_bands_eV": 0.28}, "ground_state": {"method": "r²SCAN+rVV10", "program": "dft", "energy_above_hull_meV_per_atom": 20, "magnetic_order": "none"}, "notes_on_the_results": {"notes": ["The undoped crystal's own electrons and holes change the coefficient by 10 μV/K or more up to 10¹⁹ per cm³ at 600 K and up to 10¹⁹ at 900 K, and the second set's often at heavier doping and lower temperature too. Those values, of which some even have their sign reversed, hang on the gap, and on giving electrons and holes the same relaxation time. r²SCAN usually makes a gap too narrow. HSE06 gives these bands a gap of 0.45 eV.", "The bands have a gap of 0.28 eV, against a gap of 0.31 eV without spin–orbit coupling.", "Within 0.3 eV of their bottom, the conduction bands have minima at the zone-boundary point k = (0, 1, 0) (one valley) and at a point near k = (0, 1, 0.33) (2 valleys, 0.27 eV higher). Here k is in the reciprocal axes of the conventional cell. Valleys with a barrier of under 15 meV between them count as one.", "The undoped values hang on the gap, and the coefficient above all on the assumption that electrons and holes have the same relaxation time. At 900 K the two sets disagree even in its sign, so the bands alone don't settle it. At 300 K they hold only for a perfect crystal, since a real one's defects can outnumber so few carriers.", "A null Seebeck coefficient at one doping is where the Fermi level would lie over 0.5 eV beyond the gap, which wasn't calculated.", "The highest power factor is sought among the dopings of 10¹⁷ to 10²¹ per cm³ that give the coefficient the carriers' own sign, and leave the Fermi level within 0.5 eV of the gap. At 300, 600 and 900 K it is still rising at one of those limits. At 300, 600 and 900 K its coefficient is under 100 μV/K in size, so the carriers' own conduction of heat would leave a poor thermoelectric.", "The remaining notes are on the crystal's structure and ground state.", "The crystal lies 20 meV per atom above another structure of this formula, one from the Materials Project in space group Pnma.", "In r²SCAN+rVV10, a gap as narrow as this crystal's is often half the real one, or less."]}, "run_times": {"this_property": ["r²SCAN single point, 2 runs (4 atoms): 4 s (120 k-points) and 7 s (420 k-points) on 4 vCPUs (AMD EPYC).", "r²SCAN single point with band energies, 3 runs (4 atoms, 216 k-points): from 7 s (bands at 203 k-points) to 7 s (bands at 24 k-points) on 4 vCPUs (AMD EPYC), summing to 21 s.", "r²SCAN+SOC single point with band energies, 3 runs (4 atoms, 200 k-points): from 8 s (bands at 80 k-points) to 17 s (bands at 257 k-points) on 16 vCPUs (AMD EPYC), summing to 37 s.", "r²SCAN+SOC single point with band energies (4 atoms, 200 k-points, bands at 40 k-points): 9 s on 4 vCPUs (AMD EPYC).", "BoltzTraP2, band interpolation and Boltzmann transport (4 atoms, 5 bands, 549 irreducible k-points): 35 s on 4 vCPUs (AMD EPYC).", "BoltzTraP2, band interpolation and search for valleys (4 atoms, 5 bands, 549 irreducible k-points): 32 s on 4 vCPUs (AMD EPYC).", "Together these used 17 vCPU-minutes."]}}